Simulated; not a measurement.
{"formula": "La4N2TeSe2", "space_group": "C2/m", "property": "electric field gradients and quadrupole couplings", "method": {"name": "r²SCAN+rVV10", "program": "dft", "known_error": "In our tests on 74 crystals, 83 quadrupole couplings of various elements lay typically 10% from the measured ones, and within 25% four times in five, though small ones can be far off."}, "notes": ["The gradients are for atoms at rest. Vzz is the tensor's principal value of largest size. A coupling is the size of eQVzz/h, for the isotope's tabulated quadrupole moment Q (Stone, IAEA, INDC(NDS)-0833, 2021). A site's number counts its element's sites in the structure's order.", "Spin–orbit coupling is left out, which can move the gradients at and beside Te. In our tests it moved some heavy elements' by next to nothing, and Bi's in Bi₂Se₃ by over half.", "The remaining notes are on the crystal's structure and ground state.", "The gap in r²SCAN+rVV10 is typically 20 to 30% too narrow, by our tests."], "structure": {"cell": {"a": 16.632, "b": 4.073, "c": 8.637, "beta": 119.39}, "sites": [["La", "4i", 0.2297, 0, 0.3081], ["La", "4i", 0.474, 0, 0.6875], ["N", "4i", 0.3267, 0, 0.6183], ["Te", "2a", 0, 0, 0], ["Se", "4i", 0.117, 0, 0.6704]], "relaxed_in": "r²SCAN+rVV10", "starting_structure": "a calculated one from the Alexandria database"}, "values": {"sites": {"La1": {"Vzz_1e21_V_per_m2": -11.6, "asymmetry": 0.74, "isotope": "139La", "quadrupole_coupling_size_MHz": 57.9, "highest_NQR_line_MHz": 11.7}, "La2": {"Vzz_1e21_V_per_m2": -18.4, "asymmetry": 0.35, "isotope": "139La", "quadrupole_coupling_size_MHz": 91.5, "highest_NQR_line_MHz": 19.4}, "N": {"Vzz_1e21_V_per_m2": -1.02, "asymmetry": 0.34, "Vzz_axis": "at 12° to its shortest bond (to La)", "isotope": "14N", "quadrupole_coupling_size_MHz": 0.502, "highest_NQR_line_MHz": 0.42}, "Te": {"Vzz_1e21_V_per_m2": 7.95, "asymmetry": 0.11}, "Se": {"Vzz_1e21_V_per_m2": -3.54, "asymmetry": 0.29}}}, "ground_state": {"method": "r²SCAN+rVV10", "program": "dft", "energy_above_hull_meV_per_atom": 102, "magnetic_order": "none"}, "notes_on_the_results": {"notes": ["By Löwdin's projections, N's p orbital along the axis of Vzz holds 1.35 electrons, and the two across it 1.36 each on average. These counts move charge from anions to cations, so they compare only between sites with like neighbours, and to about 0.03 electron. In our tests an imbalance of under 0.2 electron followed the gradient poorly."]}, "run_times": {"this_property": ["r²SCAN+rVV10 single point with electric field gradients (9 atoms, 200 k-points): 11 s on 16 vCPUs (AMD EPYC).", "r²SCAN+rVV10 single point (9 atoms, 200 k-points): 15 s on 16 vCPUs (AMD EPYC).", "Together these used 6.9 vCPU-minutes."]}}